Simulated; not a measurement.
{"formula": "Sc2SnC", "space_group": "R-3m", "property": "optical response and colour of a metal", "method": {"name": "r²SCAN", "program": "dft", "known_error": "In our tests on 21 metals, its reflectance near 633 nm missed the measured one by 4 percentage points in the median, but by 19 to 28 in copper, TiN and AuAl₂, and in an earlier test by 38 in VN."}, "notes": ["The spectrum is that of independent particles, without local fields or spin–orbit coupling. The free electrons' damping isn't calculated, but taken as 0.1 eV. The transitions between bands are smeared by 0.1 eV, and their lifetimes, which would smooth peaks and dips, are left out.", "The lowest plasmon is taken as the first energy at which ε₁ rises through zero with an ε₂ under 2, or under 5 if that zero is sharp. The strongest peak of energy loss can lie far higher. Over 8 eV ε₁ often grazes zero, so the plasmon can be many eV wide, and another zero could have counted. Its energy hasn't been tested against measurement."], "caution": "The crystal's structure or ground state is in some doubt; see the notes after the results.", "structure": {"cell": {"a": 3.375, "c": 22.225}, "sites": [["Sc", "6c", 0, 0, 0.2211], ["Sn", "3a", 0, 0, 0], ["C", "3b", 0, 0, 0.5]], "relaxed_in": "r²SCAN", "starting_structure": "a calculated one from the Alexandria database"}, "values": {"unscreened_plasma_energy_of_free_electrons_eV": 4.76, "least_unscreened_plasma_energy_over_polarisations_eV": 1.88, "polarisation_of_plasmon_and_onset": "across c", "lowest_plasmon_eV": 13.01, "interband_onset_eV": 0.63, "reflectance_percent": {"450 nm": 44, "550 nm": 53, "633 nm": 56, "650 nm": 56}, "permittivity_at_633_nm": {"ε1": -2.9, "ε2": 17}, "interband_ε2": {"0.5 eV": 0.17, "0.75 eV": 3.3, "1 eV": 8.9, "1.25 eV": 22, "1.5 eV": 20, "2 eV": 16, "3 eV": 13, "5 eV": 7.1}, "plasmonic_quality_−ε1/ε2_at_633_nm": 0.17, "colour_CIELAB": {"L*": 78, "a*": 0, "b*": 7, "C*": 7}, "sunlight_absorbed_by_an_opaque_piece_percent": 47, "daylight_through_a_10_nm_film_percent": 28, "width_of_hyperbolic_range_eV": 0.42, "absorption_of_a_small_sphere_in_water_um2_per_um3": {"400 to 700 nm": 16, "700 to 1350 nm": 5.1}, "mean_interband_ε2_from_800_to_2500_nm": 11}, "ground_state": {"method": "r²SCAN", "program": "dft", "energy_above_hull_meV_per_atom": 10, "magnetic_order": "none"}, "notes_on_the_results": {"notes": ["A reflectance is a flat surface's at normal incidence, and the colour is that of its mirror reflection in daylight. They and ε are means over polarisations. The film is free-standing, and the sunlight is AM1.5G. The sphere is far smaller than the wavelength, and a value for a range is a mean over photon energy.", "The crystal is so anisotropic that the film is calculated from the whole tensor of ε, and not from its mean. The film's value is the daylight that passes through flat grains which are much wider than the wavelength, averaged over all their orientations, for unpolarised light that falls face on. A single crystal 10 nm thick would pass 25 to 32%, depending on its orientation. A film whose grains are far smaller than its thickness would pass 29%, by Bruggeman's effective medium. We haven't tested either model of the grains against a measured film, and grains of a size between them can give a value outside both.", "The free electrons' plasma energy is 4.76 eV (5.7 across c and 1.9 along c). The plasmon is given for light polarised across c, where the crystal conducts best. That polarisation's ε₁ first rises through zero at 1.01 eV, but with an ε₂ of 13 that is too damped to count as a plasmon. The lowest zero that is sharp, or has little loss, is the plasmon at 13.01 eV.", "Up to 8 eV, the mean ε₂ of the transitions between bands has a local peak of 23 at 1.7 eV. For light polarised across c, the ε₂ of the transitions between bands first reaches 1 at 0.63 eV. A clear window, in which it stays under 1 just above the plasmon, is looked for only where the plasmon lies under 5 eV.", "At 633 nm, by axis, ε is −11 + 22i across c and 13 + 8.0i along c. Depending on the polarisation, it reflects 66% across c and 36% along c, a contrast of 29 points by the unrounded values.", "The absorption of a small sphere of it in water has no strong, clear peak between 0.5 and 5 eV, but rises to 77 μm² per μm³ by 5 eV. The sphere's plasmon needs ε₁ near −3.5 and a small ε₂.", "From 0.46 eV to 0.88 eV the crystal is hyperbolic: ε₁ is negative for one polarisation and positive for another, and in both larger in size than ε₂. The loss matters least at 0.60 eV, where ε is −62 + 15i across c and 12 + 2.8i along c. Its lower end is set by the positive ε₁, and just beyond it ε is 2.8 + 3.8i along c. Its upper end is set by the negative ε₁, and just beyond it ε is −10 + 11i across c.", "The remaining notes are on the crystal's structure and ground state.", "The crystal lies 10 meV per atom above another structure of this formula, one from OQMD in space group P6_3/mmc."]}, "run_times": {"this_property": ["r²SCAN single point with independent-particle optics (4 atoms, 1,024 k-points, 54 bands, k·p interpolation between the k-points): 46 s on 4 vCPUs (Intel Xeon)."]}}